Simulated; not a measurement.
{"formula": "MnTeF2", "space_group": "R-3m", "property": "magnetic moments under pressure", "method": {"name": "r²SCAN+U+rVV10 (U = 1.7 eV on Mn), from cells of slightly less and more volume with the shape and atoms relaxed, at 0 K", "program": "dft", "known_error": "In our tests of r²SCAN on three strongly magnetic metals, the net moment's fall with pressure was within 12% of the measured one in two of them, but three times too small in YFe₂, and in 29 crystals whose d ln m/d ln V was 1 or more, another meta-GGA found no magnetic order in half, and typically differed by a factor of two in the rest."}, "notes": ["Its molecules, chains or layers are only weakly bound to one another, so the modulus, and any slope per GPa, is rough.", "The values leave out spin–orbit coupling.", "The remaining notes are on the crystal's structure and ground state.", "r²SCAN+U+rVV10 can choose the wrong magnetic order, or give one to a crystal that really has none."], "caution": "Some of these results are doubtful; see the notes after them.", "structure": {"cell": {"a": 3.231, "c": 27.246}, "sites": [["Mn", "3a", 0, 0, 0], ["Te", "3b", 0, 0, 0.5], ["F", "6c", 0, 0, 0.3698]], "relaxed_in": "r²SCAN+U+rVV10 (U = 1.7 eV on Mn)", "starting_structure": "a calculated one from the Alexandria database"}, "values": {"log_moment_slope_with_log_volume": 0.0, "hydrostatic_bulk_modulus_GPa": 18.5}, "ground_state": {"method": "r²SCAN+U+rVV10", "program": "dft", "energy_above_hull_meV_per_atom": 252, "magnetic_order": "ferromagnetic", "kind_of_order_is_decided_in_this_method": false}, "notes_on_the_results": {"notes": ["With 2% less and more volume (steps of 0.02 in ln V), and the shape and atoms relaxed, in the same magnetic order, the pressure changes by +0.41 and −0.33 GPa, which is a bulk modulus of 18.5 GPa. Each 1% of volume changes a by 0.09% and c by 0.82%.", "The integral of the spin density's size, which is 1.25 μB per atom, changes by +0.01% when squeezed and by −0.01% when stretched, so d ln m/d ln V is 0.00. The net moment changes by −0.001 and +0.001 μB per formula unit.", "In this method a strain lowers the structure's energy, so it is mechanically unstable, and these results are for it with its symmetry kept.", "The remaining notes are on the crystal's structure and ground state.", "The magnetic order is undecided, since the lowest states are too close to rank with confidence.", "The crystal comes out as a metal with its U, which suits insulators: a U favours moments, and an order of charges or orbitals that would open a gap can be missed."]}, "run_times": {"this_property": ["r²SCAN+U+rVV10 relaxation in a fixed cell, 5 runs (4 atoms, 2,646 k-points, spin-polarised): from 8 s (1 step) to 16 s (3 steps) on 16 vCPUs (AMD EPYC), summing to 65 s."]}}